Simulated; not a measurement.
{"formula": "K2Np2PuSe6", "space_group": "C2/m", "property": "electric field gradients and quadrupole couplings", "method": {"name": "r²SCAN+rVV10", "program": "dft", "known_error": "In our tests on 74 crystals, none a known magnet or with a U, 83 quadrupole couplings lay typically 10% from the measured ones, but small ones can be far off, and in four salts with nearly degenerate d orbitals Fe's Mössbauer splittings were mostly 1.6 to 3 times too large."}, "notes": ["The gradients are for atoms at rest. Vzz is the tensor's principal value of largest size. A coupling is the size of eQVzz/h, for the isotope's tabulated quadrupole moment Q (Stone, IAEA, INDC(NDS)-0833, 2021). A site's number counts its element's sites in the structure's order.", "Spin–orbit coupling is left out, which can move the gradients at and beside Np and Pu. In our tests it moved some heavy elements' by next to nothing, and Bi's in Bi₂Se₃ by over half.", "The gradients are those of the magnetic state, whose order, uneven filling of the orbitals or slight distortion can give a site a gradient or an asymmetry that the structure's symmetry forbids. Where it makes a site's atoms differ, the largest is given. An NQR line leaves out the hyperfine field of that order, which would split it.", "The remaining notes are on the crystal's structure and ground state.", "A partly filled 5f shell has several states in r²SCAN, and a calculation can end in one that is up to 0.1 eV per atom above the lowest, with another gap and another ranking of the magnetic orders.", "The ground state's moments on neptunium and plutonium are the spins alone, without the orbital moments that spin–orbit coupling brings. The real moments on neptunium and plutonium, and their order, may be quite different, or they may vanish.", "r²SCAN puts the filled 5f levels of neptunium and plutonium too high and the empty ones too low, which can close a gap, and then makes its magnetic order unreliable.", "r²SCAN+rVV10 can give a metal moments that are too large, or that the real one lacks, and can choose the wrong order."], "caution": "Some of these results are doubtful; see the notes after them.", "values": {"sites": {"K": {"Vzz_1e21_V_per_m2": -1.17, "asymmetry": 0.01, "Vzz_axis": "at 46° to its shortest bond (to Se)", "isotope": "39K", "quadrupole_coupling_size_MHz": 1.71, "highest_NQR_line_MHz": 0.855}, "Np": {"Vzz_1e21_V_per_m2": null}, "Pu": {"Vzz_1e21_V_per_m2": null}, "Se1": {"Vzz_1e21_V_per_m2": -1.46, "asymmetry": 0.78}, "Se2": {"Vzz_1e21_V_per_m2": -0.7, "asymmetry": 0.83}}}, "structure": {"cell": {"a": 7.316, "b": 12.619, "c": 8.005, "beta": 107.51}, "sites": [["K", "4g", 0, 0.1676, 0], ["Np", "4h", 0, 0.3338, 0.5], ["Pu", "2c", 0, 0, 0.5], ["Se", "4i", 0.2622, 0, 0.2941], ["Se", "8j", 0.2347, 0.1653, 0.7055]], "relaxed_in": "r²SCAN+rVV10", "starting_structure": "a calculated one from the Alexandria database"}, "ground_state": {"method": "r²SCAN+rVV10", "program": "dft", "energy_above_hull_meV_per_atom": 17, "magnetic_order": "ferromagnetic"}, "notes_on_the_results": {"notes": ["In 10²¹ V/m², Vzz comes out as +13.5 (asymmetry 0.10) at Np and −7.05 (asymmetry 0.86) at Pu. That isn't given as a value, since the f shell may be partly filled, and this calculation can't be relied on for which of its orbitals are filled.", "At Se1 and Se2, a coarser mesh of k-points may change the gradient by up to a quarter, or by 0.04 × 10²¹ V/m² where it is small.", "Where the asymmetry is near 1, Vzz's sign and axis say little.", "The remaining notes are on the crystal's structure and ground state.", "The gap depends on the magnetic order: on the k-points of the final runs in r²SCAN+rVV10, an order with opposed spins at +19.9 meV per Np or Pu atom has a gap of about 0.6 eV, where the given order has none."]}, "run_times": {"this_property": ["r²SCAN+rVV10 single point with electric field gradients, with its SCF unconverged (11 atoms, 567 k-points, spin-polarised): 8.8 min on 16 vCPUs (Intel Xeon).", "r²SCAN+rVV10 single point with electric field gradients, 2 runs (11 atoms, spin-polarised): 14 min (567 k-points) and 18 min (294 k-points) on 16 vCPUs (Intel Xeon).", "Together these used 11 vCPU-hours."]}}